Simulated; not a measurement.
{"formula": "Ti3W", "space_group": "Cmcm", "property": "electron–phonon coupling and superconductivity", "method": {"name": "An attempt at harmonic phonons and their coupling to the electrons by linear response in r²SCAN, without spin–orbit coupling, and then at the isotropic Eliashberg equations, with an assumed μ* of 0.13, the conventional value (arXiv:cond-mat/9604124), which we take at the phonons' root mean square energy", "program": "dft", "known_error": "In our tests, several metals that have been made had an imaginary phonon in PBEsol, and of the 48 that didn't, three had one in r²SCAN."}, "notes": ["The DFT code relaxed the crystal again in r²SCAN, where its volume is the same. Linear response gave its harmonic phonons and their coupling to the electrons, on a mesh that stands for a supercell 13 Å wide. The electrons' smearing of 0.4 eV, with which the phonons were calculated, can hide a weak charge-density wave. For the sums over the Fermi surface, the phonons and their coupling were interpolated onto a much denser mesh."], "caution": "Some of these results are doubtful; see the notes after them.", "structure": {"cell": {"a": 6.665, "b": 8.966, "c": 4.426}, "sites": [["Ti", "4c", 0, 0.1187, 0.25], ["Ti", "8g", 0.2273, 0.3778, 0.25], ["W", "4c", 0, 0.6369, 0.25]], "relaxed_in": "r²SCAN", "starting_structure": "a calculated one from the Open Quantum Materials Database"}, "values": {"electron_phonon_coupling_lambda": null, "superconducting_temperature_K": null}, "ground_state": {"method": "r²SCAN", "program": "dft", "energy_above_hull_meV_per_atom": 101, "magnetic_order": "none"}, "notes_on_the_results": {"notes": ["No value is given. Its phonons are real at the calculated wavevectors but come out imaginary between them, as they do in a crystal that is nearly unstable, or on a mesh that is too coarse. One such is 0.7i meV, which may be a real instability or the interpolation's fault. There were 3 runs, in which the phonons' mesh, the k-points and the Fermi surface's mesh stood for supercells of the following widths. At 11, 33 and 89 Å, some phonons came out imaginary between the calculated wavevectors, and λ was 2.10. At 13, 40 and 97 Å, some phonons came out imaginary between the calculated wavevectors, and λ was 2.14. At 17, 34 and 101 Å, some phonons came out imaginary between the calculated wavevectors. No larger mesh was tried, by our limits on a calculation's memory and time. The last run that gave numbers is the one at 13, 40 and 97 Å.", "The run's numbers follow all the same. They may be far off.", "Coupling: λ = 2.14, with 1.39 states per eV per atom at r²SCAN's Fermi level. The phonons that couple have a logarithmic mean of 9.1 meV and a root mean square of 14.8 meV, so λ⟨ω²⟩ = 468 meV². That product goes inversely as the mass of the atoms that move, so it weighs light atoms most, and compares the strength of scattering only between crystals of like masses. The highest phonon is 33.7 meV.", "Phonons under 9.3 meV give half of λ. By wavevector, the 39% of the zone that couples most strongly gives half. The three lowest of the 24 branches give 46%. By the atoms that move, Ti gives 1.23 and W gives 0.91.", "Transition: the isotropic Eliashberg equations give 19.3 K with an assumed repulsion of μ* = 0.13 at the phonons' root mean square energy, 21.6 K with 0.10 and 17.0 K with 0.16. McMillan's formula gives 15.0 K, and Allen and Dynes's 18.4 K.", "The anisotropic equations, which let the gap vary over the Fermi surface as it can in a clean crystal, and follow the density of states away from the Fermi level, give 18.4 K. At a quarter of that temperature, the middle 90% of the states at the Fermi level have gaps of 3.14 to 4.20 meV, a spread of 28% of their mean.", "The coupling makes the electrons 1 + λ = 3.14 times as heavy, and with that their heat capacity over the temperature is γ = 41.24 mJ/(mol K²) per formula unit. The bands alone give a plasma energy of E = 3.6 eV and a Fermi speed of v = 0.24 × 10⁶ m/s, in the mean over directions. Without defects, the London penetration depth is then ħc√(1 + λ)/E = 98 nm. Mitrović's fit gives a superconducting gap of Δ = 4.15 meV for the isotropic transition, and so a coherence length of ħv/(πΔ(1 + λ)) = 3.87 nm.", "With an eighth of the points on the mesh for the Fermi surface, λ comes out within 1%, and the transition 0.1 K lower. The density of states on the mesh for the Fermi surface is 4% above the converged one, so λ is probably about as much too high. The figure that is given for the states at the Fermi level is the converged one, and not the mesh's. These numbers are from the run at 13, 40 and 97 Å. At q = (0.5, 0.5, 0) and q = (0.5, 0.5, 0.5) in the reciprocal axes of the cell that is given, where a distortion would double the primitive cell, the phonons are merely interpolated, so an instability there could be missed. The usual correction of the interpolated phonons, from a finer mesh of k-points, couldn't be had, so they are interpolated plainly, which can put λ a fifth or more off.", "Its λ is over 1.3, and one so large is often overstated. In our test, three compounds with one got about two to four times the λ that measurements give. Spin fluctuations are left out, and if they are strong here they would lower the transition, or remove it. Spin–orbit coupling is left out, which may matter with W.", "The remaining notes are on the crystal's structure and ground state.", "Another structure of this formula, one from Alexandria in space group P2_1/m, lies 32 meV per atom below the crystal."]}, "run_times": {"this_property": ["r²SCAN single point, 2 runs (8 atoms): 9 s (72 k-points) and 13 s (648 k-points) on 4 vCPUs (AMD EPYC).", "r²SCAN relaxation (8 atoms, 288 k-points, 2 steps): 6 s on 16 vCPUs (AMD EPYC).", "r²SCAN DFPT electron–phonon coupling with its ground state, Boltzmann resistivity and Eliashberg equations, 2 runs (8 atoms): 22 min (9×9×9 k-mesh, 3×3×3 q-mesh, 22×22×22 fine k- and q-mesh) and 27 min (216 k-points, 8-point q-mesh, 4,096-point fine k- and q-mesh) on 60 vCPUs (Intel Xeon).", "r²SCAN DFPT electron–phonon coupling with its ground state, Boltzmann resistivity and Eliashberg equations, completed despite an imaginary phonon (8 atoms, 288 k-points, 36-point q-mesh, 7,776-point fine k- and q-mesh): 16 min on 60 vCPUs (Intel Xeon).", "Together these used 66 vCPU-hours."]}}